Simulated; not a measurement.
{"formula": "InP", "space_group": "F-43m", "property": "point defect", "of": {"defect": "B on P's site"}, "method": {"name": "HSE06 supercell at one k-point, with the atoms relaxed from where r²SCAN+rVV10 left them after a search in PBEsol, and corrected for its size, with r²SCAN+rVV10's changes of energy in a larger supercell of 128 atoms", "program": "VASP 6.6.1, with our DFT code for the band gap and the permittivities, and pydefect 0.10.1 for the correction", "known_error": "This sort of defect wasn't checked systematically, but donors' levels deeper than 0.1 eV were 0.3 eV from measured ones on average, and anion vacancies' 0.5 eV; those tests had no larger supercell and no relaxation in the hybrid. This method failed a later check on impurities of many sorts, though it would have passed without the cases in Ge. It missed 11 of 52 measured levels, and we allowed at most a fifth. With each missed one put at a band edge, it was off by 17% of the gap on average, and a guess of mid-gap by 24%. That leaves out 54 more, which it hadn't settled or hadn't been run for. Of the 33 in hosts other than Ge it missed 2, and was off by 9%, against that guess's 24%."}, "notes": ["Charges from 0 to −2 were calculated, in a supercell of 54 atoms whose images lie 12.5 Å apart. There, at one mean-value k-point, away from Γ, VASP relaxed nine defect structures with PBEsol, and then, with r²SCAN+rVV10, the best at each charge that the defect held. A relaxation stops, often at its first step in the second functional, once it is predicted to gain under 4 meV more in the first or 8 meV in the second, and that gain is counted. One that runs out of steps may have up to 50 meV left. The size correction (after Kumagai and Oba) uses a static permittivity of 12.5.", "Each charge's spin was chosen at a k-point that splits degenerate levels, and in PBEsol unless another came close there, so a higher one may be the true one. Only the nearest neighbours are listed, so longer bonds may be left out."], "caution": "Some of these results are doubtful; see the notes after them.", "values": {"host_band_gap_eV": 1.42, "further_charges_may_be_stable": true}, "structure": {"cell": {"a": 5.886}, "sites": [["In", "4a", 0, 0, 0], ["P", "4c", 0.25, 0.25, 0.25]], "relaxed_in": "r²SCAN+rVV10", "starting_structure": "a measured one from the Crystallography Open Database"}, "ground_state": {"method": "r²SCAN+rVV10", "program": "our DFT code", "energy_above_hull_meV_per_atom": 0, "magnetic_order": "none"}, "notes_on_the_results": {"notes": ["VASP then relaxed the perfect cell and three of the defect's structures in HSE06, on the same lattice but without dispersion forces. The perfect cell's atoms hardly moved. The valence-band top is the perfect cell's highest level, moved by r²SCAN's step from its k-point to the true top, and the gap of 1.4 eV is HSE06's by our DFT code.", "A carrier that is widely spread in r²SCAN isn't shown to be localised in the hybrid. In so small a cell its exchange with itself and the size correction then make its level too deep, so that isn't settled. In our tests such acceptors came out 0.15 to 0.35 eV deeper than measured.", "With r²SCAN+rVV10, VASP also relaxed the states that are stable or nearly so in a larger supercell, of 128 atoms whose images lie 16.6 Å apart, and corrected them likewise. That changed their energies by +0.04 eV at 0, +0.08 eV at −1 and −0.01 eV at −2. HSE06 wasn't run in that cell, and its energies at those charges are given the same changes.", "As the Fermi level rises through the gap, the defect's charge goes from 0 to −1, then −2. (0/−1) isn't settled, and came out 0.33 eV above the valence-band top and 1.09 eV below the conduction-band bottom. (−1/−2) lies 0.75 eV above the valence-band top and 0.66 eV below the conduction-band bottom. No positive state was found to be stable in the gap.", "Counting from the valence-band top, the study from r²SCAN+rVV10's energies, in the same gap, has (0/−1) at 0.11 eV; (−1/−2) at 0.77 eV.", "At a charge of −2, it has 4 In at 2.24 Å, where P had 4 In at 2.55 Å. At a charge of −1, with one unpaired electron and 51% of the atoms' spin on one B and two P, it has 4 In at 2.26 to 2.32 Å, where P had 4 In at 2.55 Å. At a charge of 0, with two unpaired electrons and 33% of the atoms' spin on one B, it has 4 In at 2.30 to 2.43 Å, where P had 4 In at 2.55 Å.", "The defect's own relaxation in HSE06 gained 0.05 eV at 0, 0.02 eV at −1 and 0.01 eV at −2.", "At a charge of −2 the defect can capture a hole from the valence-band top, which frees 0.75 eV. The atoms then move, by 2.1 amu^½ Å in mass-weighted distance, and give 0.18 eV to phonons, so the emission peaks at 0.57 eV. Of that relaxation, 0.04 eV is the correction for the cell's size, mostly for the ions' polarisation beyond it. The motion and its forces are only those within the cell. By the forces that set off that motion, the phonons' mean energy is 31 meV, and so the Huang–Rhys factor is 6.0. That makes the band 0.18 eV wide at half its height in the cold, and 0.24 eV at 300 K. The two states' parabolas cross 0.44 eV up, which is the classical barrier to capture without light. Any error in HSE06's gap passes into these energies. Stiff modes rule the phonons' mean energy, so the Huang–Rhys factor is a lower bound. In our one test, HSE06 put the emission of C in GaN 0.6 eV too low.", "No run was made at a positive charge, since the search stops where PBEsol shows no level of the defect's own for more holes, so such a state isn't ruled out.", "In r²SCAN another spin lay about as low at a charge of 0. The hybrid wasn't run with that spin, so such a charge may be more stable than it seems here.", "The functionals r²SCAN+rVV10, HSE06 and DD-RSH-CAM agree that this defect can turn negative (an acceptor level), and that it is stable at a charge of 0, −1 and −2. A level counts here however deep it is, and needn't dope the crystal. Further charges may be stable in each. The one level that can be compared is (−1/−2): r²SCAN+rVV10, HSE06 and DD-RSH-CAM put it 54%, 53% and 58% of the way up their gaps, and differ by 5% of the gap. Levels that aren't settled in HSE06 or DD-RSH-CAM are left out of this comparison, and the functionals may differ more on those. These results aren't independent: each hybrid starts from r²SCAN+rVV10's structures and spins and tries no other charge, and r²SCAN+rVV10 takes HSE06's band edges.", "The remaining notes are on the crystal's structure and ground state.", "At its size, the gap in r²SCAN+rVV10 is typically 20 to 40% too narrow, by our tests, and can be under half the real one."]}, "run_times": {"this_property": ["Our DFT code, r²SCAN single point, 2 runs (2 atoms): 2 s (6×6×6 k-mesh) and 3 s (9×9×9 k-mesh) on 4 vCPUs (Intel Xeon).", "Our DFT code, r²SCAN single point with band energies, 3 runs (2 atoms): from 4 s (7×7×7 k-mesh, bands at 4 k-points) to 7 s (6×6×6 k-mesh, bands at 45 k-points) on 4 vCPUs, summing to 17 s.", "Our DFT code, HSE06 single point with band energies (2 atoms, 7×7×7 k-mesh, bands at 2 k-points): 11 s on 16 vCPUs (AMD EPYC).", "Our DFT code, r²SCAN DFPT Γ-point phonons, permittivity and Born charges with their ground state (2 atoms, 432 k-points, 2,000-point k-mesh for the density and further k-points of its own for the field's response): 14 s on 4 vCPUs (AMD EPYC).", "pydefect, finite-size charge corrections, 18 runs: 1 to 4 s each on 4 vCPUs (AMD EPYC), summing to 47 s.", "Its runs, timed or not, include those on the perfect crystal, and the semilocal search for the defect's structures."]}}